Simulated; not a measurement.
{"formula": "La4SnBiO", "space_group": "Cmcm", "property": "relaxed structure and formation energy", "method": {"name": "r²SCAN+rVV10", "program": "dft", "known_error": "On compounds with a large volume per atom in our tests, it missed measured formation enthalpies by 0.06 eV per atom and volumes by 1.7% on average. Its competing phases and elements may have used any of our builds. Put on one zero, their energies agreed within 0.13 meV per atom in nine of ten, but about one magnetic run in fifty ended in another state."}, "notes": ["The values with spin–orbit coupling rest on a further run, with no atom moved and the spins started along c. All the others leave it out.", "The hull is built from a list of measured and predicted phases of these elements, in the same method. Most of those were relaxed by a learned potential and then loosely by DFT, which in a few left the potential's cell as it was.", "Without spin–orbit coupling, which lowers free atoms of Tl, Pb, Bi and Po, the cohesive energy is too high.", "The states at the Fermi level are averaged over about 0.1 eV.", "A label such as La1 counts that element's sites, in the structure's order.", "Our list of phases has no other structure of this formula, so none was compared.", "r²SCAN+rVV10 can give a metal moments that are too large, or that the real one lacks, and can choose the wrong order."], "values": {"formation_energy_eV_per_atom": -1.584, "energy_above_hull_meV_per_atom": 37, "cohesive_energy_eV_per_atom": 5.27, "band_gap_eV": 0.0, "states_at_fermi_level_per_eV_per_atom": 0.57, "unenhanced_sommerfeld_coefficient_mJ_per_K2_per_mol_of_atoms": 1.34, "density_g_per_cm3": 7.19, "volume_Å3_per_atom": 29.65, "magnetic_order": "ferromagnetic", "kind_of_order_is_decided_in_this_method": true, "net_moment_μB_per_formula_unit": 2.09, "formation_energy_with_spin_orbit_eV_per_atom": -1.578, "band_gap_with_spin_orbit_eV": 0.0, "states_at_fermi_level_with_spin_orbit_per_eV_per_atom": 0.58, "dimensions_of_bonding": 3, "is_polar": false, "nearest_neighbours_Å": {"La–O": 2.37, "La–Sn": 3.3, "La–Bi": 3.4}, "neighbours": {"La1": "3 Sn (1 at 3.30 and 2 at 3.46 Å), 2 Bi at 3.47 Å and 6 La (2 at 4.13 and 4 at 4.14 Å)", "La2": "1 O at 2.37 Å, 3 Bi (2 at 3.40 and 1 at 3.49 Å), 2 Sn at 3.43 Å and 4 La at 3.95 Å", "La3": "2 O at 2.50 Å (180° apart), 6 La (2 at 3.35, 2 at 3.37 and 2 at 3.95 Å), 2 Sn at 3.45 Å and 2 Bi at 3.49 Å", "Sn": "9 La at 3.30 to 3.46 Å", "Bi": "9 La (2 at 3.40, 2 at 3.47 and 5 at 3.49 Å)", "O": "5 La (1 at 2.37 and 4 at 2.50 Å) [OLa₅ square pyramid]"}, "lowest_mixture_of_other_formulas": [{"formula": "La5Sn3O", "space_group": "I4/mcm", "share_of_atoms": 0.292, "formation_energy_eV_per_atom": -1.453, "structure_is_by_analogy": true}, {"formula": "La9Bi5O5", "space_group": "P4/n", "share_of_atoms": 0.247, "formation_energy_eV_per_atom": -2.381, "structure_is_by_analogy": true}, {"formula": "La2Bi", "space_group": "I4/mmm", "share_of_atoms": 0.234, "formation_energy_eV_per_atom": -0.93, "structure_is_from": "the Materials Project"}, {"formula": "La3SnO", "space_group": "Pm-3m", "share_of_atoms": 0.227, "formation_energy_eV_per_atom": -1.724, "structure_is_from": "Alexandria"}], "energy_above_that_mixture_meV_per_atom": 37}, "structure": {"cell": {"a": 6.743, "b": 18.399, "c": 6.693}, "sites": [["La", "4c", 0, 0.0656, 0.25], ["La", "4c", 0, 0.4213, 0.25], ["La", "8d", 0.25, 0.25, 0], ["Sn", "4c", 0, 0.886, 0.25], ["Bi", "4c", 0, 0.611, 0.25], ["O", "4c", 0, 0.2925, 0.25]], "relaxed_in": "r²SCAN+rVV10", "before_relaxation": {"source": "a calculated one from the Alexandria database", "space_group": "Cmcm", "cell": {"a": 6.776, "b": 18.491, "c": 6.732}, "sites": [["La", "4c", 0, 0.0662, 0.25], ["La", "4c", 0, 0.4201, 0.25], ["La", "8d", 0.25, 0.25, 0], ["Sn", "4c", 0, 0.8868, 0.25], ["Bi", "4c", 0, 0.6105, 0.25], ["O", "4c", 0, 0.2934, 0.25]]}}, "notes_on_the_results": {"notes": ["DFT reaches this structure both by itself and after a learned potential has taken the relaxation's first steps. No distortion of lower symmetry was looked for, except any that an order of spins or orbitals brings, so the crystal may be unstable against one.", "The formation energy is relative to double hcp La, grey Sn, rhombohedral Bi and O₂ molecules."]}, "run_times": {"relaxation_and_ground_state": ["The learned potential PET-MAD, first guess at the structure, which DFT may not use (14 atoms): 14 s on 4 vCPUs (Intel Xeon).", "r²SCAN+rVV10 single point, 2 runs (14 atoms, 24 k-points, spin-polarised): 31 to 41 s each on 4 vCPUs.", "r²SCAN+rVV10 single point, 17 runs: from 6 s (14 atoms, 120 k-points, light settings) to 2.2 min (56 atoms, 64 k-points, spin-polarised, light settings) on 16 vCPUs, summing to 13 min.", "r²SCAN+rVV10 relaxation, 3 runs (spin-polarised): from 18 s (14 atoms, 36 k-points, 4 steps) to 51 s (28 atoms, 50 k-points, 5 steps) on 16 vCPUs (AMD EPYC), summing to 2.0 min.", "r²SCAN+rVV10 single point with band energies (14 atoms, 240 k-points, bands at 110 k-points, spin-polarised): 54 s on 16 vCPUs (AMD EPYC).", "r²SCAN+rVV10 single point with density of states (14 atoms, 75 k-points, 600-point k-mesh for the density of states, spin-polarised): 31 s on 16 vCPUs (AMD EPYC).", "r²SCAN+rVV10+SOC single point with density of states (14 atoms, 75 k-points, 600-point k-mesh for the density of states): 2.6 min on 16 vCPUs (AMD EPYC).", "Together these used 5.2 vCPU-hours."]}}